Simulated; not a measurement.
{"material": "amorphous SnO₂", "defect": "P in place of Sn", "method": "These results are calculated by density functional theory, in the hybrid HSE06 unless a key names another functional. The film is modelled by 6 periodic cells, with no surface, which were chosen from 8 for a low energy and a wide gap. First the learned potential PET-MAD-S 1.6 quenched them from the melt at about 60 K/ps, with springs to keep hot anions from pairing. r²SCAN then aged each by keeping whichever of over 100 local disturbances lowered it, and r²SCAN+rVV10 relaxed it to zero stress. Plain r²SCAN then relaxed its atoms once more. Each site is a random Sn atom of a cell. The film only relaxes about the defect, and isn't melted or annealed with it, so an impurity that was there during growth may be bonded otherwise. Our plane-wave PAW DFT code relaxed each charge at fixed volume and spin, first in r²SCAN (500 eV) from distorted starts and from the neighbouring charges' structures, and then in HSE06 (450 eV) from the best of those, at the k-point (¼, ¼, ¼), with Γ too for the band edges. Spin–orbit coupling and zero-point motion are left out. Charged cells have Kumagai and Oba's correction, and vertical levels that of Gake et al., both in our own code, with the film's dielectric constants from perturbation theory in r²SCAN, at Γ in one to three of its cells.", "known_error": "In our tests, mostly on vacancies, H and main-group guests in oxides and nitrides, a site's thermodynamic level in HSE06 moved by 0.05 eV in VASP at the same structures (root mean square), by 0.2 in a cell four times as large, and by 0.2 with 60% more starts, which moved a mean of six sites by 0.1. Most hardly moved, and a few by 1 eV or more. Those starts moved HSE06's vertical levels by 0.4 eV, and formation energies in both HSE06 and r²SCAN by 0.2, apart from two sites in Si₃N₄. Where we compared them, HSE06's gaps of such cells lay from about 1.5 eV under measured ones (SiO₂ and AlN) to about 1 over (Nb₂O₅), so whether a level near an edge is in a real film's gap isn't settled.", "check_against_measurements": "In HSE06, eleven vertical levels in amorphous oxides were 0.9 eV from measured absorption, photoemission and detrapping energies (root mean square), which misses our bar of 0.6, though an absorption also has the attraction that these leave out. The error in a change was 1.2 eV, against 2.1 for predicting none. HSE06's thermodynamic levels in two silicate glasses failed against redox potentials in melts: under 80% of pairs were in order, and changes were worse than predicting none. A melt compensates each charge and these cells don't, and the errors follow the defect's charge, by about 1 eV for each unit.", "definitions": "A level is the Fermi level at which two relaxed charges are equal in energy, whatever barrier lies between them. A vertical level keeps the atoms of its first charge, and has no attraction between electron and hole. Each method's edges are its own highest filled and lowest empty levels of the same cell with nothing added. They can be tail states, and they and the film's own traps can lie on the miscoordinated atoms that a fast quench leaves. U is the level at which a charge gains an electron less that at which it loses one. It is given only at sites where every carrier is on or beside the defect, and the spin on the P changes in both steps with no bond between anions made or broken, so its mean needn't be the difference of the mean levels. A carrier counts as spread if under about half of it lies in a sphere of 15 atoms' volume. So small a cell can't hold a shallow, hydrogen-like state. A state with no unpaired electron is spin-restricted. Each method has its own state of each charge, which is the lowest that it found, except that one with a spread carrier has to be 0.7 eV lower to count, and one with a carrier trapped elsewhere 0.5 eV. Charges that weren't tried can be lower, as the film itself can trap further carriers. A bond is any contact within 0.45 Å of the covalent radii's sum that no third atom bridges at over 80°. Formation energies have the Fermi level at the method's own valence edge, and exchange atoms with black P and grey Sn. They leave out what the glass itself gained, where undoing the defect shows a gain. If the P held all the change, its formal valence would be the charge plus 4. An atom's spin or share is that in its Voronoi cell.", "charges_tried": ["+1", "0", "−1"], "site": "6 of 6", "place_angstrom": [0.42, 0.61, 2.7], "bonds_of_the_Sn_that_was_there_in_r2scan": "O at 1.95, O at 2.07, O at 2.08, O at 2.08, O at 2.16, O at 2.17 Å", "the_host_cells_atoms_by_number_of_bonds_in_r2scan": {"O": {"2": 8, "3": 61, "4": 1}, "Sn": {"5": 7, "6": 28}}, "structure_before_relaxing_made_from_the_r2scan_host": {"lattice_angstrom": [[11.036, -0.02, -0.331], [-0.02, 10.767, -0.171], [-0.331, -0.171, 11.378]], "positions_angstrom": {"O1": [4.85, 9.28, 6.89], "O2": [3.89, 9.91, 4.09], "O3": [2.71, 6.24, 3.47], "O4": [9.47, 9.41, 8.02], "O5": [6.16, 4.84, 8.57], "O6": [8.44, 7.43, 4.58], "O7": [1.76, 2.31, 2.91], "O8": [10.11, 1.2, 3.82], "O9": [5.57, 9.32, 1.49], "O10": [2.18, 9.19, 8.8], "O11": [1.41, 1.11, 9.73], "O12": [7.77, 2.54, 9.96], "O13": [6.33, 2.31, 7.04], "O14": [0.44, 9.58, 10.88], "O15": [3.7, 8.34, 10.75], "O16": [6.9, 0.8, 0.77], "O17": [3.95, 3.95, 4.07], "O18": [7.13, 0.04, 8.0], "O19": [1.82, 6.3, 9.83], "O20": [2.27, 10.71, 1.93], "O21": [5.94, 9.47, 9.78], "O22": [2.13, 7.87, 5.91], "O23": [10.85, 1.7, 0.72], "O24": [-0.2, 7.07, 3.4], "O25": [8.54, 2.58, 1.86], "O26": [10.04, 9.32, 5.06], "O27": [0.37, 2.41, 6.87], "O28": [5.15, 2.22, 10.38], "O29": [0.41, 4.64, 2.21], "O30": [4.96, 6.5, 1.28], "O31": [3.71, 0.07, 11.08], "O32": [8.27, 8.08, 1.56], "O33": [3.18, 2.52, 0.39], "O34": [0.71, 10.38, 7.2], "O35": [2.19, 5.55, 7.22], "O36": [7.56, 7.76, 10.46], "O37": [3.95, 7.14, 8.32], "O38": [6.51, 0.27, 5.11], "O39": [2.63, 3.28, 8.81], "O40": [7.45, 5.03, 0.3], "O41": [5.82, 8.35, 4.37], "O42": [4.09, 4.14, 6.58], "O43": [0.75, 4.85, 5.16], "O44": [4.21, 1.64, 5.51], "O45": [4.13, 0.46, 8.41], "O46": [6.8, 5.04, 5.98], "O47": [0.28, 3.77, 10.74], "O48": [0.1, 4.55, 8.33], "O49": [8.9, 5.67, 9.53], "O50": [8.75, 3.62, 7.44], "O51": [8.96, 1.18, 6.1], "O52": [8.42, 10.25, 10.65], "O53": [2.62, 5.11, 1.09], "O54": [7.68, 7.57, 7.45], "O55": [9.31, 3.83, 4.5], "O56": [1.39, 0.34, 4.61], "O57": [9.99, 1.33, 8.86], "O58": [6.19, 5.39, 3.31], "O59": [2.34, 7.82, 1.09], "O60": [9.43, 5.92, 6.42], "O61": [4.3, 4.95, 10.26], "O62": [8.78, 5.51, 2.22], "O63": [4.53, 6.48, 5.41], "O64": [-0.05, 7.38, 8.27], "O65": [10.6, 9.62, 1.99], "O66": [6.87, 2.84, 3.99], "O67": [7.91, 10.31, 2.98], "O68": [4.86, 1.07, 2.82], "O69": [10.82, 6.63, 0.1], "O70": [5.52, 3.57, 1.5], "Sn71": [4.28, 5.11, 2.45], "Sn72": [-0.12, 5.76, 9.91], "Sn73": [5.42, 0.49, 6.83], "Sn74": [8.78, 6.56, 0.27], "Sn75": [3.81, 5.01, 8.33], "Sn76": [3.31, 1.68, 9.77], "Sn77": [8.8, 1.57, 0.14], "Sn78": [7.35, 4.09, 2.28], "Sn79": [3.29, 6.45, 11.25], "Sn80": [0.55, 2.72, 8.95], "Sn81": [5.83, 10.04, 3.29], "Sn82": [1.43, 3.25, 1.09], "Sn83": [8.2, 1.77, 7.95], "Sn84": [-0.12, 0.58, 5.96], "Sn85": [6.14, 3.91, 10.3], "Sn86": [9.55, 7.96, 6.49], "Sn87": [3.93, 8.38, 5.34], "Sn88": [5.52, 3.35, 5.45], "Sn89": [7.88, 5.45, 7.72], "Sn90": [11.24, 10.25, 8.74], "Sn91": [9.36, 8.68, 3.19], "Sn92": [6.6, 6.61, 4.8], "Sn93": [8.15, 1.3, 4.24], "Sn94": [7.17, 9.48, 0.36], "Sn95": [10.37, 4.1, 6.19], "Sn96": [4.18, 9.2, 8.94], "Sn97": [2.78, 5.3, 5.3], "Sn98": [1.91, 7.44, 7.88], "Sn99": [3.13, 1.02, 3.88], "Sn100": [5.05, 1.63, 0.93], "Sn101": [2.59, 9.67, 0.28], "Sn102": [7.71, 9.14, 8.89], "Sn103": [1.22, 6.54, 2.03], "Sn104": [10.31, 5.11, 3.42], "P105": [0.42, 0.61, 2.7]}}, "gap_in_hse06_ev": 2.37, "gap_in_r2scan_ev": 1.29, "levels": [{"charges": "+1/0", "above_valence_edge_in_hse06_ev": 2.72, "below_conduction_edge_in_hse06_ev": -0.34, "above_valence_edge_in_r2scan_ev": 1.79, "notes_on_hse06": ["Here it lies above the conduction edge, so charge 0 is at best metastable.", "Here a carrier lies mainly on the film's atoms beyond the defect's first neighbours at charge 0, in a trap that the film has anyway or that the defect made."]}, {"charges": "0/−1", "above_valence_edge_in_hse06_ev": 2.48, "below_conduction_edge_in_hse06_ev": -0.1, "above_valence_edge_in_r2scan_ev": 1.75, "notes_on_hse06": ["Here it lies above the conduction edge, so charge −1 is at best metastable.", "Here a carrier lies mainly on the film's atoms beyond the defect's first neighbours at charge 0 and −1, in a trap that the film has anyway or that the defect made."]}, {"charges": "+1/−1", "above_valence_edge_in_hse06_ev": 2.6, "below_conduction_edge_in_hse06_ev": -0.22, "above_valence_edge_in_r2scan_ev": 1.77, "notes_on_hse06": ["Here it lies above the conduction edge, so charge −1 is at best metastable.", "Here a carrier lies mainly on the film's atoms beyond the defect's first neighbours at charge −1, in a trap that the film has anyway or that the defect made."]}], "states_in_hse06": [{"charge": "+1", "unpaired_electrons": 0, "lowest_of_the_charges_tried_at_fermi_levels": "throughout the gap", "formation_energy_in_r2scan_ev": -2.58, "correction_included_in_hse06_ev": -0.01, "bonds_of_the_added_P": "O at 1.51, O at 1.53, O at 1.56, O at 1.60 Å", "unpaired_electrons_tried_in_either_method": [0], "starts": {"HSE06": 1, "r²SCAN": 8}, "largest_force_ev_per_angstrom": 0.015, "relaxed_positions_of_atoms_that_moved_over_0.15_angstrom": {"O4": [9.36, 9.58, 7.87], "O7": [2.68, 2.69, 2.88], "O8": [9.94, 1.31, 3.86], "O9": [5.61, 9.1, 1.52], "O10": [2.25, 9.18, 8.58], "O11": [1.38, 0.93, 9.61], "O12": [7.64, 2.58, 9.89], "O14": [0.39, 9.44, 10.63], "O16": [6.66, 0.69, 0.76], "O17": [4.17, 4.16, 4.25], "O18": [7.06, 0.12, 8.1], "O20": [2.09, 10.59, 1.84], "O22": [2.24, 7.64, 5.83], "O23": [11.35, 1.49, 1.45], "O25": [8.54, 2.6, 1.6], "O29": [0.5, 4.58, 2.37], "O32": [8.45, 8.14, 1.51], "O34": [0.81, 10.6, 6.95], "O35": [2.07, 5.46, 7.26], "O47": [0.27, 3.48, 10.92], "O48": [0.07, 4.45, 8.5], "O49": [8.98, 5.62, 9.66], "O55": [9.28, 4.06, 4.6], "O56": [1.26, 0.6, 4.1], "O60": [9.53, 6.03, 6.64], "O64": [0.04, 7.94, 7.96], "O65": [10.76, 9.92, 2.12], "O69": [10.85, 6.51, 0.24], "Sn72": [-0.07, 5.38, 10.24], "Sn75": [3.65, 4.93, 8.38], "Sn77": [8.31, 1.52, 0.02], "Sn80": [0.5, 2.56, 8.94], "Sn82": [1.54, 3.17, 1.31], "Sn84": [-0.28, 0.73, 5.86], "Sn86": [9.46, 8.05, 6.41], "Sn88": [5.6, 3.49, 5.55], "Sn90": [11.32, 10.01, 8.42], "Sn95": [10.4, 4.23, 6.26], "Sn99": [3.25, 1.17, 3.98], "Sn100": [4.88, 1.67, 0.95], "Sn101": [2.47, 9.61, 0.1], "P105": [0.74, 0.3, 2.62]}}, {"charge": "0", "unpaired_electrons": 1, "carriers": "some trapped elsewhere in the film", "formation_energy_in_r2scan_ev": -0.8, "bonds_of_the_added_P": "O at 1.51, O at 1.54, O at 1.56, O at 1.58 Å", "atoms_with_most_spin": [{"atom": "Sn77", "spin": 0.45, "from_the_added_atom_angstrom": 4.1, "bonds": "O at 2.06, O at 2.08, O at 2.10, O at 2.15 Å"}, {"atom": "O25", "spin": 0.12, "from_the_added_atom_angstrom": 4.2, "bonds": "Sn at 1.97, Sn at 2.15, Sn at 2.32 Å"}, {"atom": "O52", "spin": 0.1, "from_the_added_atom_angstrom": 4.4, "bonds": "Sn at 2.08, Sn at 2.09, Sn at 2.10 Å"}], "unpaired_electrons_tried_in_either_method": [1], "starts": {"HSE06": 2, "r²SCAN": 14}, "largest_force_ev_per_angstrom": 0.02, "relaxed_positions_of_atoms_that_moved_over_0.15_angstrom": {"O4": [9.35, 9.57, 7.84], "O5": [6.33, 4.98, 8.66], "O7": [2.79, 2.82, 2.85], "O9": [5.67, 9.1, 1.55], "O11": [1.36, 0.93, 9.65], "O14": [0.36, 9.42, 10.68], "O16": [6.75, 0.66, 0.67], "O17": [4.17, 4.14, 4.39], "O19": [1.82, 6.09, 9.88], "O20": [2.17, 10.58, 1.8], "O21": [5.91, 9.29, 9.74], "O22": [2.2, 7.82, 5.7], "O23": [11.43, 1.48, 1.49], "O25": [8.3, 2.38, 2.07], "O29": [0.46, 4.53, 2.33], "O30": [4.88, 6.34, 1.39], "O32": [8.52, 8.13, 1.51], "O33": [3.14, 2.41, 0.28], "O34": [0.79, 10.55, 7.0], "O35": [1.94, 5.6, 7.2], "O36": [7.49, 7.6, 10.49], "O37": [3.8, 7.13, 8.23], "O39": [2.48, 3.18, 8.86], "O42": [4.07, 4.32, 6.82], "O44": [4.21, 1.75, 5.67], "O46": [6.86, 5.17, 6.07], "O47": [0.24, 3.45, 10.92], "O48": [0.09, 4.44, 8.51], "O49": [9.05, 5.63, 9.66], "O51": [8.81, 1.21, 6.12], "O52": [8.32, 10.1, 10.62], "O55": [9.29, 3.99, 4.61], "O56": [1.41, 0.63, 4.08], "O60": [9.57, 6.01, 6.6], "O64": [0.03, 7.91, 8.01], "O65": [10.87, 9.89, 2.17], "O66": [6.82, 2.95, 4.17], "O68": [4.92, 0.96, 2.73], "O69": [10.86, 6.49, 0.24], "Sn71": [4.22, 4.88, 2.52], "Sn72": [-0.02, 5.37, 10.25], "Sn75": [3.35, 5.01, 8.51], "Sn77": [8.56, 1.47, 0.14], "Sn80": [0.46, 2.54, 8.97], "Sn82": [1.57, 3.14, 1.29], "Sn84": [-0.33, 0.69, 5.94], "Sn88": [5.59, 3.55, 5.73], "Sn89": [8.0, 5.5, 7.83], "Sn90": [11.24, 10.05, 8.5], "Sn94": [7.13, 9.32, 0.31], "Sn98": [1.88, 7.55, 7.65], "Sn99": [3.36, 1.26, 3.96], "Sn101": [2.48, 9.56, 0.08], "P105": [0.85, 0.28, 2.64]}}, {"charge": "−1", "unpaired_electrons": 0, "carriers": "some trapped elsewhere in the film", "formation_energy_in_r2scan_ev": 0.95, "correction_included_in_hse06_ev": 0.26, "bonds_of_the_added_P": "O at 1.51, O at 1.53, O at 1.56, O at 1.57 Å", "trapped_pairs": [{"what": "a pair of electrons", "mainly_on": [{"atom": "Sn77", "share": 0.41, "from_the_added_atom_angstrom": 4.0, "bonds": "O at 2.15, O at 2.26, O at 2.37, O at 2.38 Å"}, {"atom": "O25", "share": 0.1, "from_the_added_atom_angstrom": 4.3, "bonds": "Sn at 1.95, Sn at 2.10, Sn at 2.38 Å"}]}], "other_minima": [{"uncorrected_energy_over_this_in_hse06_ev": 0.29, "unpaired_electrons": 0}, {"uncorrected_energy_over_this_in_hse06_ev": 1.0, "unpaired_electrons": 2, "carriers": "some away from the defect"}], "unpaired_electrons_tried_in_either_method": [0, 2], "starts": {"HSE06": 3, "r²SCAN": 21}, "largest_force_ev_per_angstrom": 0.032, "relaxed_positions_of_atoms_that_moved_over_0.15_angstrom": {"O3": [2.7, 6.05, 3.46], "O4": [9.36, 9.64, 7.68], "O5": [6.34, 4.98, 8.65], "O7": [2.84, 2.88, 2.84], "O9": [5.69, 9.08, 1.58], "O11": [1.36, 0.93, 9.67], "O12": [7.65, 2.47, 9.83], "O13": [6.25, 2.38, 7.19], "O14": [0.35, 9.44, 10.68], "O15": [3.65, 8.21, 10.7], "O16": [6.83, 0.55, 0.58], "O17": [4.15, 4.15, 4.45], "O19": [1.83, 6.09, 9.9], "O20": [2.23, 10.55, 1.77], "O21": [5.94, 9.16, 9.65], "O22": [2.21, 7.81, 5.71], "O23": [11.51, 1.47, 1.5], "O25": [8.23, 2.31, 2.25], "O26": [10.16, 9.34, 4.96], "O29": [0.45, 4.48, 2.33], "O30": [4.85, 6.27, 1.46], "O31": [3.67, -0.08, 11.01], "O32": [8.63, 8.16, 1.49], "O33": [3.17, 2.35, 0.31], "O34": [0.83, 10.56, 7.01], "O35": [1.92, 5.62, 7.22], "O36": [7.02, 7.19, 10.8], "O37": [3.78, 7.14, 8.23], "O39": [2.47, 3.19, 8.89], "O40": [7.54, 4.65, 0.37], "O42": [4.07, 4.36, 6.86], "O44": [4.17, 1.77, 5.68], "O46": [6.86, 5.24, 6.09], "O47": [0.24, 3.45, 10.92], "O48": [0.07, 4.45, 8.53], "O49": [9.05, 5.73, 9.65], "O51": [8.81, 1.24, 6.13], "O52": [8.34, 9.74, 10.5], "O55": [9.31, 3.97, 4.63], "O56": [1.5, 0.64, 4.06], "O60": [9.59, 6.03, 6.6], "O64": [0.02, 7.94, 8.04], "O65": [10.95, 9.88, 2.18], "O66": [6.79, 2.98, 4.28], "O68": [4.97, 0.94, 2.71], "O69": [10.82, 6.43, 0.28], "O70": [5.46, 3.42, 1.64], "Sn71": [4.17, 4.77, 2.54], "Sn72": [-0.04, 5.39, 10.27], "Sn74": [8.73, 6.38, 0.39], "Sn75": [3.34, 5.03, 8.55], "Sn77": [8.77, 1.36, 0.13], "Sn78": [7.28, 4.0, 2.4], "Sn79": [3.33, 6.37, 11.37], "Sn80": [0.46, 2.55, 8.99], "Sn82": [1.59, 3.13, 1.26], "Sn84": [-0.33, 0.69, 5.98], "Sn86": [9.51, 8.03, 6.37], "Sn88": [5.59, 3.62, 5.78], "Sn89": [8.01, 5.54, 7.85], "Sn90": [11.22, 10.07, 8.5], "Sn93": [8.14, 1.46, 4.16], "Sn94": [7.11, 9.17, 0.25], "Sn97": [2.82, 5.43, 5.39], "Sn98": [1.88, 7.56, 7.66], "Sn99": [3.42, 1.28, 3.94], "Sn101": [2.49, 9.53, 0.05], "Sn102": [7.68, 9.25, 8.7], "P105": [0.94, 0.27, 2.63]}}]}